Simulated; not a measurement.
{"formula": "GdCrRuO6", "space_group": "Cc", "property": "Mössbauer parameters", "of": {"nucleus": "155Gd"}, "method": {"name": "r²SCAN", "program": "dft", "known_error": "In our tests its isomer shifts missed 17 measured ones by 0.02 mm/s on average, of a range of 0.7."}, "notes": ["The parameters are for atoms at rest. Velocities are for the γ ray of 86.5 keV. They are calculated without the U, on the structure and in the magnetic order that r²SCAN+U gave. The coupling is eQVzz, for the ground level's tabulated quadrupole moment Q of +1270 mb (Stone, IAEA, INDC(NDS)-0833, 2021).", "The isomer shift is against a source in SmPd₃, from the density at the nucleus by a straight line that is fitted to the measured shifts of 17 sites. Thirteen of those sites are in closely related silicides, and none is in an oxide. In our tests on three metals, Vzz was 0.4 to 1.6 times the measured one.", "Spin–orbit coupling is left out, which can move the gradients at and beside Gd. In our tests it moved some heavy elements' by next to nothing, and Bi's in Bi₂Se₃ by over half.", "The gradients are those of the magnetic state, whose order, uneven filling of the orbitals or slight distortion can give a site a gradient or an asymmetry that the structure's symmetry forbids.", "A range runs over a site's atoms, which the magnetic state makes differ.", "The remaining notes are on the crystal's structure and ground state.", "r²SCAN+U can choose the wrong magnetic order, or give one to a crystal that really has none.", "With a U, an order of the d orbitals can distort a crystal far more than it really does."], "caution": "The crystal's structure or ground state is in some doubt; see the notes after the results.", "values": {"sites": {"Gd": {"isomer_shift_mm_per_s": 0.54, "quadrupole_coupling_mm_per_s": -3.33, "Vzz_1e21_V_per_m2": -7.56, "asymmetry": {"from": 0.39, "to": 0.41}}}}, "structure": {"cell": {"a": 5.027, "b": 8.812, "c": 9.873, "beta": 90.54}, "sites": [["Gd", "4a", 0, 0.0015, 0], ["Cr", "4a", 0.002, 0.3365, 0.7506], ["Ru", "4a", 0.494, 0.1656, 0.752], ["O", "4a", 0.1259, 0.4932, 0.6457], ["O", "4a", 0.1752, 0.1813, 0.6424], ["O", "4a", 0.1757, 0.1799, 0.1484], ["O", "4a", 0.3021, 0.3169, 0.8603], ["O", "4a", 0.3173, 0.3166, 0.3565], ["O", "4a", 0.3604, 0.001, 0.862]], "relaxed_in": "r²SCAN+U (U = 1 eV on Cr)", "starting_structure": "a calculated one from the Open Quantum Materials Database"}, "ground_state": {"method": "r²SCAN+U", "program": "dft", "energy_above_hull_meV_per_atom": 30, "magnetic_order": "antiferromagnetic"}, "notes_on_the_results": {"notes": ["No hyperfine field is given, since in our tests at Eu and Gd its contact part was 3 to 8 times the whole measured field.", "By the DFT code in r²SCAN the crystal has a gap, with moments of up to 6.86 μB, so these values are of another state than the DFT code's in r²SCAN+U.", "The remaining notes are on the crystal's structure and ground state.", "The crystal's relaxation began in space group P-31c with 18 atoms in the primitive cell, and didn't keep that symmetry.", "The electrons with a U may settle in several states, and this is the lowest that a search found in this cell.", "The crystal has moments on Ru, which has no U, and in our tests on such compounds the gap in r²SCAN+U was typically a third of HSE06's.", "The ground state leaves out spin–orbit coupling, which is strong on Ru, and can change or remove the moments, and with them the order and any gap."]}, "run_times": {"this_property": ["r²SCAN single point, 2 runs (36 atoms, spin-polarised): 1.8 min (24 k-points) and 8.9 min (90 k-points) on 16 vCPUs.", "r²SCAN single point with electric field gradients, 2 runs (36 atoms, 90 k-points, spin-polarised): 8.2 to 11 min each on 16 vCPUs (Intel Xeon).", "Together these used 8.1 vCPU-hours."]}}